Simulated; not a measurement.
{"formula": "AuRhF6", "space_group": "C2/m", "property": "one free layer's structure and bands, and the energy to peel it off the crystal", "method": {"name": "r²SCAN+rVV10, with HSE06 for the gap that is marked so", "program": "dft", "known_error": "In our tests its exfoliation energies lay within the wide scatter of measurements for three crystals and 35% under the one measurement for a fourth, the gaps of 11 monolayers were on average a fifth narrower than tunnelling spectra give on a substrate (which itself narrows them), and the ionisation energies of three dichalcogenides were within 0.15 eV of the usual values on a substrate, so that with the narrow gaps their affinities came out 0.4 to 0.6 eV too large, while wide-gap BN's ionisation energy was 1.5 eV too small. Those tests were all without HSE06."}, "notes": ["Here k is in the reciprocal vectors of the layer's cell.", "The layer's other figures leave out spin–orbit coupling.", "The shortest contact between the crystal's layers is F–F.", "The layer was relaxed with about 14 Å of vacuum between its images, keeping its symmetry, and wasn't tested for distortions or unstable vibrations. Its cell is converged to about 0.3% by its stress, with any steps made between relaxations in fixed cells.", "The space group and the ground state are the bulk crystal's, as are the sizes of the errors in the later notes, though their warnings about the method hold for the layer too."], "caution": "Some of these results are doubtful; see the notes after them.", "structure": {"free_layer": {"layer_group_in_its_standard_setting": "p112/m", "cell": {"a": 5.205, "b": 5.046, "gamma": 96.63}, "columns": ["element", "x", "y", "height_Å"], "atoms": [["Au", 0.0, 0.0, 0.0], ["Rh", 0.5, 0.5, 0.0], ["F", 0.2622, 0.3191, -1.247], ["F", 0.7378, 0.6809, -1.247], ["F", 0.3186, 0.8196, 0.0], ["F", 0.6814, 0.1804, 0.0], ["F", 0.2622, 0.3191, 1.247], ["F", 0.7378, 0.6809, 1.247]], "relaxed_in": "r²SCAN+rVV10"}, "bulk_crystal": {"cell": {"a": 5.124, "b": 7.835, "c": 5.096, "beta": 95.86}, "sites": [["Au", "2a", 0, 0, 0], ["Rh", "2d", 0, 0.5, 0.5], ["F", "4i", 0.178, 0, 0.6744], ["F", "8j", 0.1743, 0.3416, 0.7465]], "relaxed_in": "r²SCAN+rVV10", "starting_structure": "a calculated one from the Alexandria database"}}, "values": {"exfoliation_energy_meV_per_Å2": 25.2, "exfoliation_energy_meV_per_atom": 82, "layer_band_gap_eV": 0.21, "layer_gap_is_direct": null, "layer_least_direct_gap_eV": 0.29, "layer_least_direct_gap_at": "a point near k = (0.31, 0.21)", "layer_band_gap_hse06_eV": 0.82, "layer_band_gap_with_spin_orbit_eV": 0.22, "layer_ionisation_energy_eV": 8.09, "layer_electron_affinity_eV": 7.88, "layer_magnetic_order": "none", "layer_thickness_between_outermost_nuclei_Å": 2.49, "layer_strain_when_freed_percent": {"least": -1.7, "greatest": 2.2}, "layer_spacing_in_the_crystal_Å": 3.92, "shortest_contact_between_layers_Å": 2.7}, "ground_state": {"method": "r²SCAN+rVV10", "program": "dft", "energy_above_hull_meV_per_atom": 102, "magnetic_order": "none"}, "notes_on_the_results": {"notes": ["The layer's gap comes out indirect, with its valence top at k = (0.5, −0.5) and its conduction bottom at a point near k = (0.32, 0.21), but by under 0.1 eV, too little for the method to settle.", "In HSE06, by the DFT code, at the same positions and without spin–orbit coupling, the layer's gap is 0.82 eV, direct or nearly so. The crystal's gap in HSE06 is 0.92 eV.", "In the DFT code's r²SCAN+rVV10, the layer's gap is 0.22 eV with spin–orbit coupling and 0.21 eV without. The gaps alone don't show whether it has inverted the bands.", "The remaining notes are on the crystal's structure and ground state.", "In r²SCAN+rVV10, a gap as narrow as this crystal's is often half the real one, or less."]}, "run_times": {"this_property": ["r²SCAN+rVV10 single point, 10 runs (8 atoms): from 10 s (30 k-points) to 26 s (36 k-points, spin-polarised, cell with vacuum) on 4 vCPUs (AMD EPYC), summing to 3.1 min.", "r²SCAN+rVV10 single point, 4 runs (8 atoms, 360 k-points): 6 to 8 s each on 16 vCPUs (AMD EPYC), summing to 26 s.", "r²SCAN+rVV10 relaxation in a fixed cell, 6 runs (8 atoms, 36 k-points, cell with vacuum): from 6 s (3 steps) to 10 s (4 steps) on 16 vCPUs (AMD EPYC), summing to 52 s.", "r²SCAN+rVV10 single point with band energies, 2 runs (8 atoms, 36 k-points, bands at 101 k-points, cell with vacuum): 11 to 13 s each on 16 vCPUs.", "r²SCAN+rVV10 single point with band energies, 4 runs (8 atoms, 36 k-points, cell with vacuum): from 15 s (bands at 15 k-points) to 19 s (bands at 26 k-points) on 4 vCPUs (AMD EPYC), summing to 72 s.", "HSE06 single point with band energies, 3 runs (8 atoms, 36 k-points): from 16 s (bands at 15 k-points) to 22 s (bands at 14 k-points) on 32 vCPUs (AMD EPYC), summing to 59 s.", "HSE06 single point with band energies, 2 runs (8 atoms, 180 k-points): 16 s (bands at 9 k-points) and 17 s (bands at 4 k-points) on 16 vCPUs (AMD EPYC).", "HSE06 single point (8 atoms, 36 k-points): 18 s on 32 vCPUs (AMD EPYC).", "HSE06 single point (8 atoms, 180 k-points): 12 s on 16 vCPUs (AMD EPYC).", "r²SCAN+rVV10+SOC single point with band energies, 2 runs (8 atoms, 30 k-points): 10 s (bands at 17 k-points) and 13 s (with a search for the band edges over many further k-points) on 16 vCPUs (AMD EPYC).", "Together these used 1.7 vCPU-hours."]}}